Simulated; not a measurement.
{"formula": "TiCo2Pt", "space_group": "P4/mmm", "property": "relaxed structure and formation energy", "method": {"name": "r²SCAN", "program": "dft", "known_error": "On magnetic metals in our tests, it missed measured formation enthalpies by 0.08 eV per atom and volumes by 2% on average. Its competing phases and elements may have used any of our builds. Put on one zero, their energies agreed within 0.13 meV per atom in nine of ten, but about one magnetic run in fifty ended in another state."}, "notes": ["A learned potential took the relaxation's first steps, and DFT finished it. No distortion of lower symmetry was looked for, except any that an order of spins or orbitals brings, so the crystal may be unstable against one.", "The values with spin–orbit coupling rest on a further run, with no atom moved and the spins started along c. All the others leave it out.", "The hull is built from a list of measured and predicted phases of these elements, in the same method. Most of those were relaxed by a learned potential and then loosely by DFT, which in a few left the potential's cell as it was.", "In our tests the cohesive energies of 22 transition metals missed by 0.4 eV per atom on average, and a compound carries its elements' errors in proportion.", "The states at the Fermi level are averaged over about 0.1 eV.", "The formation energy is relative to ω-Ti (lower in r²SCAN than its usual form), ferromagnetic fcc Co (lower in r²SCAN than its usual form) and fcc Pt.", "Our list of phases has no other structure of this formula, so none was compared.", "r²SCAN puts the magnetic metals Cr, Fe and Co too low in energy beside many of their compounds, so one that has been made can seem unstable, most of all where that element is among its competing phases. In our tests, the formation energies of CoSb, Co₂P, Zr₂Co, HfCo₂, FeGe, FeSi and Cr₃Si lay about 0.1 to 0.2 eV per atom above measured ones, but those of Pt's alloys with Cr or Fe (CrPt₃, FePt, FePt₃ and Fe₃Pt) lay about as far below.", "r²SCAN can give a metal moments that are too large, or that the real one lacks, and can choose the wrong order."], "values": {"formation_energy_eV_per_atom": -0.493, "energy_above_hull_meV_per_atom": 10, "cohesive_energy_eV_per_atom": 5.45, "band_gap_eV": 0.0, "states_at_fermi_level_per_eV_per_atom": 0.56, "unenhanced_sommerfeld_coefficient_mJ_per_K2_per_mol_of_atoms": 1.32, "density_g_per_cm3": 11.61, "volume_Å3_per_atom": 12.91, "magnetic_order": "ferrimagnetic", "kind_of_order_is_decided_in_this_method": true, "net_moment_μB_per_formula_unit": 1.85, "formation_energy_with_spin_orbit_eV_per_atom": -0.49, "band_gap_with_spin_orbit_eV": 0.0, "states_at_fermi_level_with_spin_orbit_per_eV_per_atom": 0.55, "dimensions_of_bonding": 3, "is_polar": false, "nearest_neighbours_Å": {"Co–Co": 2.61, "Ti–Pt": 2.61}, "neighbours": {"Ti": "4 Pt at 2.61 Å and 8 Co at 2.64 Å [cuboctahedron]", "Co": "4 Co at 2.61 Å, 4 Ti at 2.64 Å and 4 Pt at 2.64 Å [cuboctahedron]", "Pt": "4 Ti at 2.61 Å and 8 Co at 2.64 Å [cuboctahedron]"}, "shortest_distances_of_other_pairs_Å": {"Ti–Ti": 3.69, "Pt–Pt": 3.69}, "lowest_mixture_of_other_formulas": [{"formula": "TiPt", "space_group": "P2_1/m", "share_of_atoms": 0.5, "formation_energy_eV_per_atom": -1.005, "structure_is_by_analogy": true}, {"formula": "Co", "share_of_atoms": 0.5}], "energy_above_that_mixture_meV_per_atom": 10}, "structure": {"cell": {"a": 3.692, "c": 3.787}, "sites": [["Ti", "1a", 0, 0, 0], ["Co", "2e", 0, 0.5, 0.5], ["Pt", "1c", 0.5, 0.5, 0]], "relaxed_in": "r²SCAN", "before_relaxation": {"source": "a calculated one from the Alexandria database", "space_group": "P4/mmm", "cell": {"a": 3.744, "c": 3.695}, "sites": [["Ti", "1a", 0, 0, 0], ["Co", "2e", 0, 0.5, 0.5], ["Pt", "1c", 0.5, 0.5, 0]]}}, "notes_on_the_results": {"notes": ["The relaxed crystal is itself among the listed phases, one from Alexandria."]}, "run_times": {"relaxation_and_ground_state": ["The learned potential PET-OMat, first guess at the structure, which DFT may not use (4 atoms): 8 s on 4 vCPUs (AMD EPYC).", "r²SCAN single point (4 atoms, 180 k-points, spin-polarised): 11 s on 4 vCPUs (AMD EPYC).", "r²SCAN relaxation (4 atoms, 686 k-points, spin-polarised, 7 steps): 17 s on 4 vCPUs (AMD EPYC).", "r²SCAN relaxation, 3 runs (4 atoms, spin-polarised): from 13 s (686 k-points, 10 steps) to 33 s (4,050 k-points, 6 steps) on 16 vCPUs (AMD EPYC), summing to 64 s.", "r²SCAN single point, 8 runs (light settings): from 7 s (4 atoms, 864 k-points) to 41 s (8 atoms, 432 k-points, spin-polarised) on 4 vCPUs (AMD EPYC), summing to 2.5 min.", "r²SCAN single point, 2 runs (8 atoms, 432 k-points, spin-polarised, light settings): 13 to 18 s each on 16 vCPUs (AMD EPYC).", "r²SCAN single point with band energies (4 atoms, 3,888 k-points, bands at 356 k-points, spin-polarised): 14 s on 16 vCPUs (AMD EPYC).", "r²SCAN single point with density of states (4 atoms, 2,662 k-points, spin-polarised): 27 s on 4 vCPUs (AMD EPYC).", "r²SCAN+SOC single point with density of states (4 atoms, 2,662 k-points): 23 s on 16 vCPUs (AMD EPYC).", "Together these used 50 vCPU-minutes."]}}